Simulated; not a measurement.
{"property": "adsorption energy", "adsorbate": "F2", "adsorbate_name": "fluorine", "adsorbate_formula": "F2", "surface": "bare RuAl(110)", "series": ["Adsorption of the halogens on bare RuAl(110), changing the halogen", "Adsorption of fluorinating gases on bare RuAl(110), changing the gas", "Adsorption of F2 on bare silicides and aluminides, changing the compound"], "definition": "The energy of the slab with one adsorbate, less those of the relaxed clean slab and the free adsorbate, so that a negative one means binding. It has no zero-point, thermal or spin–orbit term.", "method": "Plane-wave PAW DFT, with a dipole correction and Gaussian smearing of 0.2 eV, extrapolated to none. r²SCAN+rVV10 relaxed the slabs at a cutoff of 570 eV with a shifted 2×2 mesh, and their energies are single points with a Γ-centred 3×3 mesh. rev-vdW-DF2, vdW-DF2 and RPBE each relaxed the lowest structure and its references again, with no search of its own (so a looser form may be lower in it) and with the slab scaled to its own lattice, at 510 eV (570 for vdW-DF2). The free adsorbate is in a box, at Γ with 0.01 eV of smearing. The DFT code's cutoffs are the middle of a smooth edge, and its single points have its search for lower electronic states. The slab's runs have no spin, though r²SCAN+rVV10 would lower the clean one's free energy at this smearing by 0.04 eV by making it magnetic, which is probably an artefact.", "slab": "The slab was cut from the bulk crystal, with 4 atomic layers. The lowest 2 are held at the bulk's places. Its cell has 32 Ru and 32 Al, and one adsorbate on one side, which is 1.00 per nm².", "search": "The learned potential PET-MAD with D3 and another learned potential proposed poses from 208 starts and 24 further moves. DFT took a few steps in 6 trials, and went on to relax 2. The search was for the whole molecule, and didn't look for its reactions, whose products may lie much lower. Starts were put in contact, so a barrier may lie between the gas and a structure here.", "known_errors": "Against 21 measured energies of atoms, CH₃, CO and NO on late transition metals, most at a higher coverage than ours, r²SCAN+rVV10 failed our check. It missed them by 0.55 eV on average (23% of their mean), always binding too strongly, and changes between like cases by 0.14 eV (38%). The other methods' errors in the energies were 20% in rev-vdW-DF2, 8% in vdW-DF2 and 8% in RPBE. For CO and NO alone r²SCAN+rVV10's error was 51%, and it put CO on another site on 4 of 5 metals where it is measured on top. None of those adsorbates had F. Against the RPA on its own structures, on Cu, Ru, Mo and TiN, r²SCAN+rVV10 bound molecules more strongly by 0.42 eV on average (44%, in 38 cases), and atoms and radicals by 0.45 eV (12%, in 17). rev-vdW-DF2 did so by 21% and 13%. In 70 random cases, two searches that were at least as thorough as this one differed by over 0.05 eV in five (by up to 1.2 eV, or about 50%), and in a sixth only one of them found a minimum with the molecule whole. So a lower structure is missed in a few per cent or more. In 25 cases, 1.3 to 2 times the area moved the energy by 0.02 eV on average (1%), and 0.19 at most. On ten metallic faces two more held layers moved CO's and O's energies by 0.06 eV on average (2%), and by 0.13 at most.", "outcome": "No start stayed whole when DFT relaxed it, even one that began with no bond to the surface, so there is no value for the whole adsorbate. The rest is for the lowest product of those starts or of the same at other sites, which needn't be the lowest that there is.", "energy_of_that_product_eV": {"r²SCAN+rVV10": -7.61, "rev-vdW-DF2": -7.16, "vdW-DF2": -7.5, "RPBE": -6.57}, "agreement": "The 4 functionals agree on the sign. They span 1.04 eV, or 14% of r²SCAN+rVV10's value.", "in_r²SCAN+rVV10": {"geometry": {"about": "A bond here is a distance within 0.4 Å of the sum of two covalent radii, or 0.3 Å with H.", "binding": "It is split into 2 × F (bonded to the surface's Al and Ru). Within the adsorbate 1 F–F bond opened.", "bonds_to_the_surface": {"adsorbate F to surface Al": {"ang": [1.76, 1.76], "bond_index_ICOBI": [0.46, 0.46]}, "adsorbate F to surface Ru": {"ang": [2.31, 2.31], "bond_index_ICOBI": [0.12, 0.12]}}, "height_of_its_lowest_F_over_the_outermost_Al_and_Ru_ang": 1.46, "largest_move_in_the_slab_but_for_H_ang": {"Al": 0.22}, "shortest_distance_to_its_periodic_images_ang": 7.64}, "rVV10's_term_within_the_whole_eV": -0.14, "bader_charges_e": {"net_on_the_adsorbate's_atoms": -1.7, "at_its_closest_bonds_before_and_after": {"surface Al": [1.72, 2.09], "adsorbate F": [0.0, -0.85], "surface Ru": [-1.84, -1.57]}}, "dipole_of_the_free_adsorbate_debye": 0.0, "work_function_clean_and_covered_eV": [4.82, 5.08], "d_band_centre_of_the_clean_site_from_the_fermi_level_eV": {"Ru": -0.92}, "other_relaxed_structures": [{"binding": "It is split into 2 × F (bonded to the surface's Al and Ru). Within the adsorbate 1 F–F bond opened.", "energy_from_the_same_zero_eV": -7.47}], "structure": {"about": "In Å, from the slab's nearest atom, with z along the outward normal.", "cell_ang": [[11.907, 0.0, 0.0], [-5.954, 8.42, 0.0], [0.0, 0.0, 23.0]], "adsorbate": ["F -0.27 1.02 1.41", "F -2.78 -0.58 1.41"], "nearest_atoms_of_the_slab": ["Al 0.00 0.00 0.00", "Al -3.05 0.43 0.00", "Ru -1.63 -1.97 -0.04", "Ru -1.42 2.40 -0.04", "Ru 1.39 2.37 -0.05", "Ru -4.44 -1.93 -0.05", "Al 2.93 0.25 -0.05", "Al -5.98 0.19 -0.05", "Ru -1.52 0.22 -2.06", "Ru -4.58 2.40 -0.05", "Ru 1.53 -1.97 -0.06", "Al -3.01 -1.90 -2.16", "Al -0.04 2.33 -2.16", "Al -3.03 -4.11 -0.09", "Al -0.02 4.54 -0.09"]}}, "as_the_other_functionals_relaxed_it": {"rev-vdW-DF2": {"lattice_longer_by_percent": 0.5, "bond_from_its_F_to_Al_ang": 1.77}, "vdW-DF2": {"lattice_longer_by_percent": 2.7, "binding": "It is split into 2 × F (bonded to the surface's Al). Within the adsorbate 1 F–F bond opened.", "bond_from_its_F_to_Al_ang": 1.77}, "RPBE": {"lattice_longer_by_percent": 1.5, "binding": "It is split into 2 × F (bonded to the surface's Al). Within the adsorbate 1 F–F bond opened.", "bond_from_its_F_to_Al_ang": 1.77}}, "orbital_levels_from_the_vacuum_eV": {"about": "An empty level within 1.2 eV of the vacuum is left out.", "r²SCAN+rVV10": {"free_adsorbate": {"highest_filled": -9.88, "lowest_empty": -5.14}}}, "runs_below": "They are those on the slab with its adsorbate, and any that ran out of memory. The references' had like inputs, and are left out with their warnings. The first steps were stopped after six on purpose, which the DFT code can call a failure.", "run_times": ["relaxations with a learned potential, and not DFT (66 atoms): 22 s on one shared H100.", "search for poses with the learned potential PET-MAD-S 1.6.0 and D3 (66 atoms): 486 s on 16 vCPUs (AMD EPYC).", "r²SCAN+rVV10 first steps from several poses in the DFT code, 2 runs (66 atoms): 235 to 387 s each on 8 vCPUs (AMD EPYC).", "r²SCAN+rVV10 relaxation, 2 runs (66 atoms): 124 to 586 s each on 8 vCPUs (Intel Xeon).", "r²SCAN+rVV10 single point, 2 runs (66 atoms): 270 to 577 s each on 8 vCPUs (AMD EPYC, Intel Xeon).", "rev-vdW-DF2 relaxation (66 atoms): 59 s on 8 vCPUs (AMD EPYC).", "rev-vdW-DF2 single point (66 atoms): 60 s on 8 vCPUs (Intel Xeon).", "vdW-DF2 relaxation (66 atoms): 86 s on 8 vCPUs (AMD EPYC).", "vdW-DF2 single point (66 atoms): 46 s on 8 vCPUs (AMD EPYC).", "RPBE relaxation (66 atoms): 42 s on 8 vCPUs (AMD EPYC).", "RPBE single point (66 atoms): 32 s on 8 vCPUs (AMD EPYC)."]}